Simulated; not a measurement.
{"property": "binding of a point defect to a dislocation", "host": "Si", "host_structure": "diamond-cubic", "dislocation": "Frank partial of vacancy type", "burgers_vector": "1/3⟨111⟩, 3.14 Å long", "line": "⟨110⟩", "fault_plane": "{111}", "form": "5/7 ring, with every atom fourfold (rings as seen along the line), which in r²SCAN lies 0.07 eV/Å above the lowest form found", "defect": "Tl in place of Si", "series": ["Substitutes for Si, and its vacancy, at the Frank partial of vacancy type in Si, by defect", "Tl in place of Si at the dislocations of Si, by dislocation", "Substitutional Tl at the Frank partial of vacancy type in diamond-cubic elements, by host"], "definition": "The defect's energy in the perfect crystal less that at its best place found at the core, each over the same cell without it, so that a positive value means attraction. The defect is defined by the atoms added and removed, and may take any shape. The main value has the Fermi level at the middle of each method's own gap, and on each side the charge that HSE06 makes stable there, among those found. The cores' own bands keep their filling.", "cell": "A periodic cell of 616 atoms, 15.4 Å long along the line, has two straight dislocations of opposite sign, joined by a ribbon of intrinsic stacking fault. Each lies 16 Å from the nearest other, and the cell was strained to cancel its mean stress, except along the line. One dislocation takes the defect.", "method": "Plane-wave PAW DFT in our DFT code, at 0 K, with no vibrations or spin–orbit coupling. Every run has a cutoff of 330 eV (the middle of its fade, and below the program's default for many elements) and Gaussian smearing of 0.01 eV. r²SCAN relaxed the structures, at its own lattice. The values in HSE06 and a dielectric-dependent r²SCAN hybrid (8.5% exact exchange, which is 1/ε∞ in r²SCAN) are single points on those. Each supercell's energy follows our DFT code's search for lower electronic states, magnetic ones included. The reference is a perfect supercell of 576 atoms with the same length along the line. Forces are under 0.02 eV/Å, at the k-point (¼, ¼, ¼). Charged cells have Kumagai and Oba's correction, with r²SCAN's static permittivity (a mean of 11.7), and the two cells are aligned by the potential at the atoms farthest from the cores. A charge counts only where our own test finds its carriers bound to the defect, and not spread through the cell or along a core. A carrier that only a hybrid's own relaxation would trap is missed.", "search": "At the core the learned potential PET-MAD made 65 relaxations, from unlike sites and from random leaps. At each charge of the main search another learned potential relaxed 45 starts. DFT relaxed 14 structures: the lowest of those and some sites picked for their strain or bonding, and at other charges its own lowest and some with a bond opened. The perfect crystal was searched likewise, with 5 in DFT.", "known_errors": "This kind of calculation missed its small check against measurements. In Si, r²SCAN binds neutral O 44% and neutral B 90% more strongly than measured, and neutral Au 53% more weakly, though measurements average over sites. A weaker check of sites, mostly against images of nitride alloys, passed with 9 of 10: in eight cases in GaN, AlN and diamond (four from one experiment) r²SCAN puts the solute on the observed side of the core, as its size alone would, and in GaN it picks the dislocation that gathers more Al, but not the one that gathers more Mg. Binding energies in other hosts, and the charge levels, are unchecked. In 15 repeats, a cell with 1.8 times the atoms changed r²SCAN's binding by 0.025 eV (3%) on average, and by up to 0.08 eV (20%) for a charged dopant in GaAs. In 5, a longer line changed it by 0.016 eV (1%) on average. In 29 random cases, two searches from different seeds, one twice as wide and neither with exchanges of atoms, gave main values within 0.05 eV in 25. For a vacancy and an interstitial in SiC they differed by 0.6 and 0.7 eV (19 and 66%). In 6 cases the energy at some charge differed by over 0.1 eV, so the other charges and the levels are less sure. On 67 bindings in 14 semiconductors, r²SCAN in VASP differed by 0.024 eV (2%) on average, and at most by 0.18 eV (43%), for Cu in InP. That leaves out five in which VASP ended in another spin state, and those in which it gave no value. In 58 tests of r²SCAN, PBEsol and RPBE on small cells, these settings gave forces within 0.5% of those at 600 eV with the default cores.", "charge": {"at_the_core": 1, "in_the_perfect_crystal": -1}, "binding_energy_eV": {"r²SCAN": 1.38, "HSE06": 1.45, "dielectric-dependent r²SCAN hybrid": 1.36}, "agreement": "All find attraction. They span 0.09 eV, or 6% of their mean size.", "by_charge": {"+3": {"r²SCAN at the core": "leaves holes in a band", "r²SCAN in the perfect crystal": "leaves holes in a band"}, "+1": {"r²SCAN at the core": "4 Si at 2.58–2.92 Å, 0.0 μB", "r²SCAN in the perfect crystal": "4 Si at 2.52–2.60 Å, 0.0 μB", "binding_eV": {"r²SCAN": 2.07, "HSE06": 2.42}}, "0": {"r²SCAN at the core": "4 Si at 2.60–2.78 Å, 1.0 μB", "r²SCAN in the perfect crystal": "4 Si at 2.53–2.59 Å, 1.0 μB", "binding_eV": {"r²SCAN": 1.49, "HSE06": 1.58}}, "−1": {"r²SCAN at the core": "4 Si at 2.59–2.67 Å, 0.0 μB", "r²SCAN in the perfect crystal": "4 Si at 2.53 Å, 0.0 μB", "binding_eV": {"r²SCAN": 1.06, "HSE06": 1.07}}}, "charge_levels": {"about": "Transitions between the charges that count, in eV above the perfect crystal's valence edge, so with no shallow, hydrogen-like ones. HSE06 has only the charges that r²SCAN makes stable, or nearly so, in or near its gap, at the core or in the crystal. The core's are given only within the window in which the clean core stays neutral, as judged by the clean array's bands and by opening a bond to trap two carriers.", "r²SCAN": {"crystal's_gap": 0.77, "in_the_perfect_crystal": {"0/−1": 0.11}, "window": [0.15, 0.54], "at_the_core": "none found", "binding_eV_with_the_Fermi_level_at_the_window's_ends": [1.85, 1.07]}, "HSE06": {"crystal's_gap": 1.15, "in_the_perfect_crystal": {"0/−1": 0.2}, "window": [0.17, 0.92], "at_the_core": {"+1/−1": 0.76}, "binding_eV_with_the_Fermi_level_at_the_window's_ends": [2.23, 1.07]}}, "by_place": {"about": "r²SCAN's binding at each unlike place that it relaxed, with the charge −1 there and in the perfect crystal. It leaves out 1 where the defect didn't hold that charge or the other dislocation changed, which may be lower.", "columns": ["x from the core's middle (Å)", "y", "the clean site's volume (% over the crystal's)", "nearest atoms", "binding (eV)"], "rows": [[2.6, 2.5, 9.8, "4 Si at 2.59–2.67 Å", 1.06], [2.7, 0.2, 4.9, "5 Si at 2.60–3.14 Å", 1.04], [-0.2, -0.1, -3.4, "5 Si at 2.55–3.04 Å", 0.31], [-7.3, 10.8, 0.2, "4 Si at 2.53–2.54 Å", 0.01, "between the dislocations"], [-3.1, 1.0, -10.0, "4 Si at 2.47–2.57 Å", -0.9]]}, "structures_in_r²SCAN": {"about": "Of the main states. Atoms are given in Å from the guest, with z along the line, and at the core y normal to {111}. The crystal's nearest neighbours are 2.36 Å apart. A Löwdin charge depends on its basis, and suits only a comparison of the two places.", "clean_core": {"period_ang": 3.85, "in_7.70_ang_of_line": {"rings_of_3_4_5_or_7_atoms": {"5": 4, "7": 6}, "atoms_without_their_four_usual_neighbours": {}}, "shortest_and_longest_bonds_ang": {"Si–Si": [2.26, 2.56]}, "least_and_greatest_bond_angle_deg": [85, 134]}, "at_the_core": {"ang_from_the_core's_middle": 2.3, "side": "away from the extra half-plane (stretched)", "clean_site's_Voronoi_volume_percent_over_the_crystal's": 5.8, "clean_site's_neighbours": {"Si": 4}, "electron's_potential_energy_at_the_clean_site_over_the_far_atoms'_eV": -0.27, "nearest_atoms": "4 Si at 2.58–2.92 Å", "ang_off_its_site": 0.6, "host_atoms_that_moved_over_0.3_bonds": 0, "Lowdin_charge_e": 0.08, "moment_added_to_the_cell_muB": 0.0, "charge_correction_eV": 0.06, "atoms": ["Tl 0.00 0.00 0.00", "Si 1.09 1.52 1.79", "Si -0.34 -2.57 -0.15", "Si -1.98 1.25 -1.71", "Si 0.45 1.49 -2.46", "Si -2.13 1.08 2.38", "Si -0.13 0.30 3.41", "Si -2.57 2.31 0.33", "Si 2.81 0.52 -2.14", "Si 0.89 -3.05 1.79", "Si 3.20 0.54 1.72", "Si 0.84 -3.01 -2.14", "Si 3.04 -1.92 1.74", "Si -3.60 -0.59 -1.83", "Si 2.98 -1.93 -2.10"]}, "in_the_perfect_crystal": {"nearest_atoms": "4 Si at 2.53 Å", "ang_off_its_site": 0.0, "host_atoms_that_moved_over_0.3_bonds": 0, "Lowdin_charge_e": -0.22, "moment_added_to_the_cell_muB": 0.0, "charge_correction_eV": 0.06, "atoms": ["Tl 0.00 0.00 0.00", "Si 1.20 -0.85 2.06", "Si 1.20 -0.85 -2.06", "Si -2.39 -0.84 0.00", "Si 0.00 2.53 0.00", "Si 0.02 -0.01 3.88", "Si 0.02 -0.01 -3.88", "Si -2.26 -3.17 0.00", "Si -3.38 -0.01 1.93", "Si -3.38 -0.01 -1.94", "Si -1.11 3.19 1.93", "Si 2.24 3.19 0.00", "Si -1.11 3.19 -1.93", "Si 1.14 -3.17 1.96", "Si 1.14 -3.17 -1.96", "Si 3.37 -0.01 1.96", "Si 3.37 -0.01 -1.96"]}}, "run_times": ["r²SCAN relaxation of the host alone in the dipole's cell, with a search for lower electronic states, in our DFT code (616 atoms): 462 s on 32 vCPUs (AMD EPYC).", "a search of a defect's sites and shapes, with the learned potential PET-MAD, 2 runs (576 to 616 atoms): 245 to 403 s each on 16 vCPUs (AMD EPYC).", "r²SCAN relaxation of the defect in the dipole's cell, with a search for lower electronic states, in our DFT code, 14 runs (616 atoms): 29 to 83 s each on one H100.", "relaxations with a learned potential, and not DFT, 8 runs (576 to 616 atoms): 3 to 12 s each on one shared H100.", "r²SCAN relaxation of the host after the guest has left, in the dipole's cell, with a search for lower electronic states, in our DFT code (616 atoms): 53 s on one H100.", "HSE06 single point of the defect in the dipole's cell, with a search for lower electronic states, in our DFT code, 3 runs (616 atoms): 51 to 56 s each on one H100.", "HSE06 single point of the host alone in the dipole's cell, with a search for lower electronic states, in our DFT code (616 atoms): 51 s on one H200.", "r²SCAN relaxation of carriers that the clean core traps, in the dipole's cell, with a search for lower electronic states, in our DFT code, 2 runs (616 atoms): 401 to 707 s each on 32 vCPUs (AMD EPYC).", "dielectric-dependent r²SCAN hybrid single point of the defect in the dipole's cell, with a search for lower electronic states, in our DFT code (616 atoms): 70 s on one H100.", "dielectric-dependent r²SCAN hybrid single point of the host alone in the dipole's cell, with a search for lower electronic states, in our DFT code (616 atoms): 67 s on one H200.", "r²SCAN relaxation of the host alone in the perfect supercell, with a search for lower electronic states, in our DFT code (576 atoms): 321 s on 32 vCPUs (AMD EPYC).", "r²SCAN relaxation of the defect in the perfect supercell, with a search for lower electronic states, in our DFT code, 5 runs (576 atoms): 27 to 58 s each on one H100.", "HSE06 single point of the defect in the perfect supercell, with a search for lower electronic states, in our DFT code, 3 runs (576 atoms): 47 to 176 s each on one H100.", "HSE06 single point of the host alone in the perfect supercell, with a search for lower electronic states, in our DFT code (576 atoms): 47 s on one H100.", "dielectric-dependent r²SCAN hybrid single point of the defect in the perfect supercell, with a search for lower electronic states, in our DFT code (576 atoms): 61 s on one H100.", "dielectric-dependent r²SCAN hybrid single point of the host alone in the perfect supercell, with a search for lower electronic states, in our DFT code (576 atoms): 56 s on one H200."]}